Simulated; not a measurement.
{"formula": "YBr2F", "space_group": "Immm", "property": "spin–orbit splittings at the band edges", "method": {"name": "r²SCAN with spin–orbit coupling", "program": "dft", "known_error": "In our tests on 11 semiconductors with no atom heavier than tellurium, r²SCAN's split-off energies were typically 5% under the measured ones (in Carrier and Wei, arXiv:cond-mat/0403409), while its gaps are usually too narrow, and its spin splittings have had only one test against measurement (Sakano et al., arXiv:1205.3005)."}, "notes": ["The bands, and so the gap, were made self-consistent with spin–orbit coupling, with no atom moved.", "The crystal has an inversion, which with time reversal keeps every level twofold, so no band's spins are split.", "Coordinates of k are in the reciprocal axes of the conventional cell.", "The remaining notes are on the crystal's structure and ground state.", "The gap of a halide in r²SCAN+rVV10 is typically 25 to 35% too narrow, by our tests."], "structure": {"cell": {"a": 4.106, "b": 4.307, "c": 12.758}, "sites": [["Y", "2a", 0, 0, 0], ["Br", "4j", 0.5, 0, 0.1501], ["F", "2d", 0.5, 0, 0.5]], "relaxed_in": "r²SCAN+rVV10", "starting_structure": "a calculated one from the Alexandria database"}, "values": {"r²SCAN_gap_without_the_coupling_eV": 4.01, "r²SCAN_gap_with_the_coupling_eV": 3.93, "valence_top_at": "Γ", "conduction_bottom_at": "zone-boundary point k = (0, 0, 1)", "valence_spin_splitting_meV": 0, "valence_spin_splitting_coefficient_α_eV_Å": 0, "conduction_spin_splitting_meV": 0, "conduction_spin_splitting_coefficient_α_eV_Å": 0}, "ground_state": {"method": "r²SCAN+rVV10", "program": "dft", "energy_above_hull_meV_per_atom": 51, "magnetic_order": "none"}, "notes_on_the_results": {"notes": ["Without the coupling, neither edge is a threefold level that lies clear of the other bands, so no split-off energy is given.", "The remaining notes are on the crystal's structure and ground state.", "The crystal lies 51 meV per atom above another structure of this formula, one from our own calculations in space group P6_3/mmc."]}, "run_times": {"this_property": ["r²SCAN single point, 2 runs (4 atoms): 6 s (120 k-points) and 10 s (392 k-points) on 4 vCPUs (Intel Xeon).", "r²SCAN single point with band energies, 2 runs (4 atoms, 120 k-points): 7 s (bands at 11 k-points) and 11 s (bands at 107 k-points) on 4 vCPUs (Intel Xeon).", "r²SCAN+SOC single point with band energies (4 atoms, 120 k-points, with a search for the band edges over many further k-points): 5 s on 16 vCPUs (Intel Xeon).", "Together these used 3.6 vCPU-minutes."]}}